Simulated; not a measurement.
{"formula": "ZrO2", "space_group": "P4_2/nmc", "property": "electric field gradients and quadrupole couplings", "method": {"name": "r²SCAN", "program": "dft", "known_error": "In our tests on 74 crystals, 83 quadrupole couplings of various elements lay typically 10% from the measured ones, and within 25% four times in five, though small ones can be far off."}, "notes": ["The gradients are for atoms at rest. Vzz is the tensor's principal value of largest size. A coupling is the size of eQVzz/h, for the isotope's tabulated quadrupole moment Q (Stone, IAEA, INDC(NDS)-0833, 2021).", "The remaining notes are on the crystal's structure and ground state.", "The gap in r²SCAN is typically 20 to 30% too narrow, by our tests."], "values": {"sites": {"Zr": {"Vzz_1e21_V_per_m2": 5.98, "asymmetry": 0.0, "isotope": "91Zr", "quadrupole_coupling_size_MHz": 25.4, "highest_NQR_line_MHz": 7.63}, "O": {"Vzz_1e21_V_per_m2": 0.86, "asymmetry": 0.05, "Vzz_axis": "at right angles to c", "isotope": "17O", "quadrupole_coupling_size_MHz": 0.533, "highest_NQR_line_MHz": 0.16}}}, "structure": {"origin_choice": 2, "cell": {"a": 3.601, "c": 5.228}, "sites": [["Zr", "2a", 0.75, 0.25, 0.75], ["O", "4d", 0.25, 0.25, 0.0532]], "relaxed_in": "r²SCAN", "starting_structure": "a calculated one from the Materials Project"}, "ground_state": {"method": "r²SCAN", "program": "dft", "energy_above_hull_meV_per_atom": 27, "magnetic_order": "none"}, "notes_on_the_results": {"notes": ["By Löwdin's projections, O's p orbital along the axis of Vzz holds 1.68 electrons, and the two across it 1.66 each on average. These counts move charge from anions to cations, so they compare only between sites with like neighbours, and to about 0.03 electron. So small an imbalance says little about the gradient.", "The remaining notes are on the crystal's structure and ground state.", "The crystal lies 27 meV per atom above another structure of this formula, a measured one (COD 2300296) in space group P2_1/c."]}, "run_times": {"this_property": ["r²SCAN single point with electric field gradients (6 atoms, 500 k-points): 3 s on 4 vCPUs (AMD EPYC).", "r²SCAN single point (6 atoms, 500 k-points): 7 s on 4 vCPUs (Intel Xeon).", "Together these used 40 vCPU-seconds."]}}